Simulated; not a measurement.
{"formula": "Ca2FeO3Cl", "space_group": "P4/nmm", "property": "phonon spectrum", "method": {"name": "harmonic phonons by finite displacements in r²SCAN+U", "program": "Our DFT code for the forces and phonopy 4.13 for the interpolation, with our own scripts for the force constants and sums", "known_error": "In our tests of r²SCAN, 11 of 136 crystals with a measured structure had an imaginary mode, and in 7 crystals whose lowest mode was at 20i to 73i cm⁻¹, VASP's lay within 9 cm⁻¹ of it."}, "notes": ["The force constants are from frozen waves at 6 distinct wavevectors, on a superlattice that is at least 7 Å across.", "Its magnetic state has less symmetry than its space group, as has any distortion that comes with it, which can split modes, and where it makes two kinds of one named point, the softer is listed.", "The LO–TO splitting is from Born charges and ε∞ found by perturbation theory in our DFT code with PBEsol+U, on the crystal as relaxed in PBEsol+U, with a U of 3.5 eV on Fe, so the longitudinal modes and the highest frequency are less sure than the rest.", "The optical frequencies at Γ are without the shift of the longitudinal modes.", "The zone's boundary is listed only where a wave doubles the cell.", "The dispersion's lines are in the reciprocal axes of the conventional cell, and run from Γ up to the wave that doubles the primitive cell. A point with * is interpolated, which is least sure for the lowest branches, and can make a real mode imaginary. At ζ = 0 the longitudinal modes have their shift for that direction. On a superlattice under 10 Å across, a low mode with * can be off by half or more, as one was in our test of HfVGe. The moments make some equivalent directions unlike. Each line is only one of those, and its indices don't say which.", "A negative frequency is an imaginary one.", "The remaining notes are on the crystal's structure and ground state.", "In our tests on oxides, the gap in r²SCAN with a U missed measured ones by 0.5 eV on average, and was about as often too wide as too narrow.", "r²SCAN+U can choose the wrong magnetic order, or give one to a crystal that really has none."], "caution": "Some of these results are doubtful; see the notes after them.", "structure": {"origin_choice": 2, "cell": {"a": 3.831, "c": 13.763}, "sites": [["Ca", "2c", 0.25, 0.25, 0.0934], ["Ca", "2c", 0.25, 0.25, 0.3376], ["Fe", "2c", 0.25, 0.25, 0.7945], ["O", "2c", 0.25, 0.25, 0.932], ["O", "4f", 0.75, 0.25, 0.2302], ["Cl", "2c", 0.25, 0.25, 0.5791]], "relaxed_in": "r²SCAN+U (U = 2.5 eV on Fe)", "starting_structure": "a measured one from the Crystallography Open Database"}, "values": {"has_imaginary_modes": true, "most_imaginary_frequency_cm-1": -107, "most_imaginary_at": "M", "highest_frequency_cm-1": 752, "optical_frequencies_at_gamma_cm-1": [29, 31, 59, 59, 82, 83, 116, 116, 116, 136, 161, 161, 166, 166, 196, 196, 197, 222, 222, 231, 235, 236, 248, 249, 250, 268, 303, 309, 309, 310, 310, 408, 472, 626, 626, 626, 626, 682, 697], "highest_longitudinal_frequency_at_gamma_cm-1": 747, "frequencies_at_zone_boundary_cm-1": {"M": [-107, -107, 43, 45, 46, 46, 112, 112, 148, 148, 150, 150, 169, 169, 174, 174, 185, 185, 202, 202, 203, 203, 222, 223, 269, 269, 319, 319, 345, 345, 386, 386, 396, 396, 484, 484, 490, 490, 604, 604, 742, 742], "A": [-106, -106, 41, 43, 46, 46, 121, 121, 133, 133, 160, 160, 163, 163, 180, 180, 183, 183, 201, 201, 208, 208, 218, 218, 271, 271, 319, 319, 345, 345, 386, 386, 396, 396, 484, 484, 490, 490, 604, 604, 742, 742], "Z": [26, 28, 35, 39, 40, 49, 49, 71, 72, 101, 135, 135, 140, 140, 178, 178, 184, 190, 193, 193, 222, 222, 235, 236, 248, 249, 250, 265, 274, 305, 309, 309, 310, 310, 472, 473, 626, 626, 626, 626, 682, 752], "R": [53, 53, 99, 99, 123, 123, 138, 138, 142, 142, 159, 159, 162, 162, 166, 166, 190, 190, 195, 195, 237, 237, 255, 255, 268, 268, 313, 313, 344, 344, 346, 346, 361, 361, 446, 446, 605, 605, 612, 612, 694, 694], "X": [54, 54, 99, 99, 120, 120, 138, 138, 148, 148, 159, 159, 162, 162, 166, 166, 182, 182, 198, 198, 237, 237, 251, 251, 274, 274, 313, 313, 344, 344, 344, 344, 362, 362, 446, 446, 605, 605, 612, 612, 694, 694]}, "dispersion_cm-1": {"(ζ, 0, 0)": {"ζ = 0": [0, 0, 0, 30, 59, 59, 82, 83, 114, 116, 116, 117, 136, 161, 161, 166, 178, 196, 196, 197, 222, 231, 234, 235, 236, 248, 249, 250, 268, 303, 309, 310, 310, 407, 408, 472, 626, 626, 626, 682, 693, 697], "ζ = 1/4*": [49, 67, 80, 83, 89, 98, 119, 128, 128, 130, 135, 136, 153, 164, 167, 169, 179, 186, 200, 218, 227, 230, 235, 240, 248, 263, 271, 280, 305, 305, 324, 324, 388, 401, 417, 426, 605, 620, 620, 642, 699, 711], "ζ = 1/2": [54, 54, 99, 99, 120, 120, 138, 138, 148, 148, 159, 159, 162, 162, 166, 166, 182, 182, 198, 198, 237, 237, 251, 251, 274, 274, 313, 313, 344, 344, 344, 344, 362, 362, 446, 446, 605, 605, 612, 612, 694, 694]}, "(ζ, ζ, 0)": {"ζ = 0": [0, 0, 0, 31, 59, 59, 82, 83, 114, 116, 116, 117, 136, 161, 161, 166, 178, 196, 196, 197, 222, 231, 234, 235, 236, 248, 249, 250, 268, 303, 309, 310, 310, 407, 408, 472, 626, 626, 626, 682, 693, 697], "ζ = 1/4*": [18, 63, 72, 95, 96, 104, 115, 119, 124, 137, 139, 157, 161, 167, 175, 178, 179, 198, 204, 214, 216, 232, 233, 237, 258, 285, 287, 304, 304, 310, 324, 340, 372, 393, 448, 461, 563, 564, 610, 629, 727, 732], "ζ = 1/2": [-107, -107, 43, 45, 46, 46, 112, 112, 148, 148, 150, 150, 169, 169, 174, 174, 185, 185, 202, 202, 203, 203, 222, 223, 269, 269, 319, 319, 345, 345, 386, 386, 396, 396, 484, 484, 490, 490, 604, 604, 742, 742]}, "(0, 0, ζ)": {"ζ = 0": [0, 0, 0, 29, 31, 59, 59, 82, 83, 116, 116, 116, 161, 161, 166, 166, 168, 196, 196, 197, 222, 222, 235, 236, 248, 249, 250, 267, 275, 303, 309, 309, 310, 310, 467, 472, 626, 626, 626, 626, 682, 747], "ζ = 1/4*": [20, 21, 24, 30, 32, 57, 57, 76, 77, 108, 123, 123, 151, 151, 174, 174, 175, 195, 195, 195, 222, 222, 235, 236, 248, 249, 250, 266, 274, 304, 309, 309, 311, 311, 469, 473, 626, 626, 626, 626, 682, 749], "ζ = 1/2": [26, 28, 35, 39, 40, 49, 49, 71, 72, 101, 135, 135, 140, 140, 178, 178, 184, 190, 193, 193, 222, 222, 235, 236, 248, 249, 250, 265, 274, 305, 309, 309, 310, 310, 472, 473, 626, 626, 626, 626, 682, 752]}}, "density_of_states": {"bin_width_cm-1": 40, "percent_of_modes": [1, 6, 9, 14, 14, 10, 9, 6, 6, 5, 2, 3, 1, 1, 2, 6, 1, 2, 3], "percent_imaginary": 1.1}, "mean_frequency_cm-1": null, "zero_point_energy_meV_per_atom": null, "vibrational_entropy_J_per_K_mol_atoms": null, "isochoric_heat_capacity_J_per_K_mol_atoms": null}, "ground_state": {"method": "r²SCAN+U", "program": "our DFT code", "energy_above_hull_meV_per_atom": 6, "magnetic_order": "antiferromagnetic"}, "notes_on_the_results": {"notes": ["There are imaginary modes at 2 of the 6 wavevectors that were calculated. The lowest calculated mode is 107i cm⁻¹ at M. It has 69% of its kinetic energy on O and 29% on Ca, and moves the atoms mostly perpendicular to c. O moves furthest. So the crystal would distort at 0 K, unless zero-point motion prevents it. Heat can make such a structure stable, which harmonic phonons can't show.", "The sums over the modes don't count as values, since they need every mode to be real. With every imaginary mode, which is 1.1% of all, taken as a real one of the same size, the sums over the zone give a mean frequency of 275 cm⁻¹, a zero-point energy of 51.2 meV per atom, and at 298 K an entropy of 25.5 and a heat capacity of 21.0 J/(K·mol of atoms).", "The forces are those of its calculated antiferromagnetic order at 0 K."]}, "run_times": {"this_property": ["Our DFT code, r²SCAN+U single point, 58 runs (spin-polarised): from 19 s (28 atoms, 60 k-points) to 55 s (56 atoms, 30 k-points) on 16 vCPUs (AMD EPYC), summing to 35 min.", "Our DFT code, PBEsol+U single point (28 atoms, 32 k-points, spin-polarised): 26 s on 4 vCPUs (AMD EPYC).", "Our DFT code, PBEsol+U single point (28 atoms, 100 k-points, spin-polarised): 13 s on 16 vCPUs (AMD EPYC).", "Our DFT code, PBEsol+U relaxation (28 atoms, 32 k-points, spin-polarised, 8 steps): 20 s on 16 vCPUs (AMD EPYC).", "Our DFT code, PBEsol+U single point with band energies, 2 runs (28 atoms, 100 k-points, spin-polarised): 18 s (bands at 8 k-points) and 27 s (bands at 39 k-points) on 16 vCPUs (AMD EPYC).", "Our DFT code, PBEsol+U DFPT permittivity and Born charges with their ground state (28 atoms, 36 k-points, further k-points of its own for the field's response, spin-polarised): 51 s on 16 vCPUs (AMD EPYC).", "phonopy, phonon spectrum and thermal properties from given force constants (14 atoms): 4 s on 4 vCPUs (AMD EPYC).", "phonopy, phonon density of states from given force constants (14 atoms): 2 s on 4 vCPUs (AMD EPYC).", "phonopy, phonon dispersion from given force constants (14 atoms): 2 s on 4 vCPUs (AMD EPYC).", "Together these used 10 vCPU-hours."]}}